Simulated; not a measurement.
{"formula": "CdSiAsP", "space_group": "Cc", "property": "point defect", "of": {"defect": "Li on Cd's site"}, "method": {"name": "HSE06 supercell at one k-point, with the atoms held where r²SCAN left them after a search in PBEsol, and corrected for its size", "program": "VASP 6.6.1, with our DFT code for the band gap and the permittivities, and pydefect 0.10.1 for the correction"}, "notes": ["Charges from +3 to −1 were calculated, in a supercell of 48 atoms whose images lie 10.6 Å apart. There, at one mean-value k-point, away from Γ, VASP relaxed 16 defect structures with PBEsol, and then, with r²SCAN, the best at each charge that the defect held. A relaxation stops, often at its first step in the second functional, once it is predicted to gain under 4 meV more in the first or 8 meV in the second, and that gain is counted. One that runs out of steps may have up to 50 meV left. The size correction (after Kumagai and Oba) uses a static permittivity of 12.5 to 13.2 by axis.", "Only the nearest neighbours are listed, so longer bonds may be left out.", "A shallow level's depth isn't the hybrid's own, since the model takes its mass and permittivity from the study in r²SCAN.", "The remaining notes are on the crystal's structure and ground state.", "The gap in r²SCAN is typically 20 to 30% too narrow, by our tests."], "values": {"host_band_gap_eV": 1.82, "stable_charges": [0, -1], "transition_levels": [{"charges": "0/-1", "above_valence_band_eV": 0.02, "below_conduction_band_eV": 1.79, "kind": "shallow acceptor"}]}, "structure": {"cell": {"a": 8.217, "b": 8.213, "c": 6.694, "beta": 127.05}, "sites": [["Cd", "4a", 0, 0.1332, 0], ["Si", "4a", 0.0128, 0.38, 0.5], ["As", "4a", 0.1545, 0.1443, 0.7493], ["P", "4a", 0.1121, 0.3991, 0.251]], "relaxed_in": "r²SCAN", "starting_structure": "a calculated one from the Open Quantum Materials Database"}, "ground_state": {"method": "r²SCAN", "program": "our DFT code", "energy_above_hull_meV_per_atom": 3, "magnetic_order": "none"}, "notes_on_the_results": {"notes": ["VASP then ran HSE06 on two of the defect's structures and on the perfect cell, with the atoms held. Those are the states that were stable in r²SCAN or might become so, and the hybrid hasn't tested any other charge. The valence-band top is the perfect cell's highest level, moved by r²SCAN's step from its k-point to the true top, and the gap of 1.8 eV is HSE06's by our DFT code.", "As the Fermi level rises through the gap, the defect's charge goes from 0 to −1. (0/−1) is shallow: no deeper state of its hole was found, and a hydrogen-like model with a calculated band mass of 0.3 free-electron masses binds it by roughly 0.024 eV. No positive state was found to be stable in the gap.", "Counting from the valence-band top, the study from r²SCAN's energies, in the same gap, has (0/−1) shallow, about 0.024 eV from the valence-band top by a hydrogen-like model.", "At a charge of −1, it has 2 P at 2.47 Å and 2 As at 2.54 Å, where Cd had 2 P at 2.57 Å and 2 As at 2.65 Å."], "on_the_method": {"known_error": "Only two deep acceptors' levels were checked, which were 0.06 and 0.13 eV deeper than measured."}}, "run_times": {"this_property": ["Our DFT code, r²SCAN single point (8 atoms, 60 k-points): 10 s on 4 vCPUs (AMD EPYC).", "Our DFT code, HSE06 single point with band energies (8 atoms, 80 k-points, bands at 4 k-points): 86 s on 16 vCPUs (AMD EPYC).", "Our DFT code, r²SCAN single point with band energies (8 atoms, 5×5×5 k-mesh, bands at 4 k-points): 13 s on 4 vCPUs (AMD EPYC).", "Our DFT code, r²SCAN DFPT Γ-point phonons, permittivity and Born charges with their ground state (8 atoms, 128 k-points, further k-points of its own for the field's response): 90 s on 16 vCPUs (AMD EPYC).", "pydefect, finite-size charge corrections, 19 runs: 2 to 3 s each on 4 vCPUs (AMD EPYC), summing to 40 s.", "Its runs, timed or not, include those on the perfect crystal, and the semilocal search for the defect's structures."]}}